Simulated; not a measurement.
{"formula": "Ti12AuSn3", "space_group": "Pmmm", "property": "magnetic ground state among collinear orders", "method": {"name": "r²SCAN", "program": "dft", "known_error": "On metals with no moment on V to Ni or in an f shell in our tests, it told rightly whether a magnet has a net moment or is an antiferromagnet in 4 of 7, gave moments to 7 of 18 that have no magnetic order, and made weak magnets' moments several times too large. Its competing phases and elements may have used any of our builds. Put on one zero, their energies agreed within 0.13 meV per atom in nine of ten, but about one magnetic run in fifty ended in another state."}, "notes": ["The moments are spins alone, and a site's is that within a sphere whose radius is about 0.4 of its atom's shortest bond.", "A label such as Ti1 counts that element's sites, in the structure's order.", "The values with spin–orbit coupling rest on a further run, with no atom moved and the spins started along c. All the others leave it out.", "The polarisation is averaged over about 0.1 eV.", "r²SCAN can give a metal moments that are too large, or that the real one lacks, and can choose the wrong order."], "caution": "Some of these results are doubtful; see the notes after them.", "structure": {"cell": {"a": 5.192, "b": 5.215, "c": 10.412}, "sites": [["Ti", "2i", 0.2566, 0, 0], ["Ti", "2j", 0.2508, 0, 0.5], ["Ti", "2r", 0, 0.5, 0.1184], ["Ti", "2r", 0, 0.5, 0.3726], ["Ti", "4v", 0.5, 0.2552, 0.2428], ["Au", "1f", 0.5, 0.5, 0], ["Sn", "1h", 0.5, 0.5, 0.5], ["Sn", "2q", 0, 0, 0.2492]], "relaxed_in": "r²SCAN", "starting_structure": "a calculated one from the Alexandria database"}, "values": {"magnetic_order": "ferrimagnetic", "kind_of_order_is_decided_in_this_method": false, "net_moment_μB_per_formula_unit": 3.13, "magnetisation_T": 0.13, "site_moments_μB": {"Ti1": 0.04, "Ti2": 0.41, "Ti3": [-0.05, -0.42], "Ti4": [0.69, 0.62], "Ti5": [0.6, -0.4], "Sn1": [-0.02, -0.06]}, "spin_polarisation_at_fermi_level_percent": 17, "with_spin_orbit": {"sizes_of_spin_moments_μB": {"Ti": {"from": 0.04, "to": 0.7}}, "net_spin_moment_μB_per_formula_unit": 3.35}, "without_it_on_the_same_k_points": {"sizes_of_spin_moments_μB": {"Ti": {"from": 0.04, "to": 0.7}}, "net_spin_moment_μB_per_formula_unit": 3.36}, "list_of_orders": [{"order": "spins opposed in none of the Ti3–Ti3 pairs at 2.47 Å, all of the Ti5–Ti5 pairs at 2.56 Å, none of the Ti2–Ti2 pairs at 2.58 Å, none of the Ti5–Ti5 pairs at 2.64 Å, none of the Ti4–Ti4 pairs at 2.65 Å and all of the Ti3–Ti4 pairs at 2.65 Å", "energy_meV_per_magnetic_atom": -1.2}, {"order": "parallel spins", "energy_meV_per_magnetic_atom": 0}, {"order": "spins opposed in none of the Ti3–Ti3 pairs at 2.47 Å, all of the Ti2–Ti2 pairs at 2.58 Å, none of the Ti4–Ti4 pairs at 2.65 Å and all of the Ti3–Ti4 pairs at 2.65 Å (0.6 μB on only half of the Ti)", "energy_meV_per_magnetic_atom": 1.1}, {"order": "spins opposed in all of the Ti3–Ti3 pairs at 2.47 Å, none of the Ti5–Ti5 pairs at 2.56 Å, none of the Ti2–Ti2 pairs at 2.58 Å, all of the Ti5–Ti5 pairs at 2.64 Å, none of the Ti4–Ti4 pairs at 2.65 Å and all of the Ti3–Ti4 pairs at 2.65 Å", "energy_meV_per_magnetic_atom": 2.3}]}, "ground_state": {"method": "r²SCAN", "program": "dft", "energy_above_hull_meV_per_atom": 12}, "notes_on_the_results": {"notes": ["By their coarse meshes of k-points, the list's energies can be several meV off.", "The magnetic order is undecided, since the lowest states are too close to rank with confidence. One of them has a net moment of 0.9 μB per formula unit, and the values are for another. Spins are parallel out to 2.60 Å, and opposed in all of the Ti3–Ti4 pairs at 2.65 Å and in none of the Ti4–Ti4 pairs at 2.65 Å.", "This is the lowest state found from 43 collinear starts. The list's distances and energies, per magnetic atom, are from rougher runs with fewer k-points, on the structure relaxed from parallel spins. The order that ends lowest has none of Ti5–Ti5 at 2.56 Å, none of Ti2–Ti2 at 2.58 Å, all of Ti5–Ti5 at 2.64 Å, none of Ti4–Ti4 at 2.65 Å and all of Ti3–Ti4 at 2.65 Å opposed. With the two compared states relaxed and with the full k-points, this state lies 5.6 meV per magnetic atom below parallel spins. The list leaves out further states, from +3.6 up. The atoms that count as magnetic here are 3/4 of the Ti.", "In its magnetic order, a distortion shifts atoms by up to 0.01 Å, which is averaged out in the structure that is given."]}}